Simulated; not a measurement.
{"formula": "Ru2VSi", "space_group": "Fm-3m", "property": "relaxed structure and ground state", "method": {"name": "optB86b-vdW", "program": "VASP 6.6.1", "in_general": "The crystal is relaxed with density functional theory in VASP, a plane-wave PAW code, using optB86b-vdW, a nonlocal van der Waals functional, with spin. DFT starts from a learned potential's guess (PET-MAD or PET-OMat) where that lies near the starting structure, and from the starting structure too where the guess goes far. A few collinear magnetic orders are tried wherever a moment survives, and the relaxation keeps the starting symmetry unless such an order lowers it. All this is at 0 K, for perfectly ordered crystals, without zero-point energy, spin–orbit coupling or a Hubbard U. VASP gives the energies, forces and stresses, and our own optimiser moves the atoms and the cell, with the stress corrected for the finite cutoff.", "caveats": ["This functional's exchange is a GGA's, which makes a magnetic insulator's gap far too narrow, or closes it. In our test rev-vdW-DF2 gave NiCl₂ 1.0 eV, where HSE06 gave 4.2."]}, "notes": ["This functional's exchange is a GGA's, which makes a magnetic insulator's gap far too narrow, or closes it. In our test rev-vdW-DF2 gave NiCl₂ 1.0 eV, where HSE06 gave 4.2."], "values": {"volume_Å3_per_atom": 12.87, "density_g_per_cm3": 9.07, "formation_energy_eV_per_atom": -0.54, "band_gap_eV": 0.0, "magnetic_order": "antiferromagnetic", "net_spin_moment_μB_per_formula_unit": 0.0, "largest_atomic_spin_moment_μB": 0.79}, "structure": {"cell": {"a": 5.905}, "sites": [["Ru", "8c", 0.25, 0.25, 0.25], ["V", "4a", 0, 0, 0], ["Si", "4b", 0.5, 0.5, 0.5]], "relaxed_in": "optB86b-vdW", "starting_structure": "a calculated one from the Materials Project", "before_relaxation": {"space_group": "Fm-3m", "cell": {"a": 5.907}, "sites": [["Ru", "8c", 0.25, 0.25, 0.25], ["V", "4a", 0, 0, 0], ["Si", "4b", 0.5, 0.5, 0.5]]}}, "notes_on_the_results": {"notes": ["Relaxed Ru₂VSi: space group Fm-3m, 4 atoms in the primitive cell, 12.87 Å³ per atom, 9.07 g/cm³", "Neighbours: Ru has 4 V at 2.56 Å, 4 Si at 2.56 Å and 6 Ru at 2.95 Å. V has 8 Ru at 2.56 Å and 6 Si at 2.95 Å. Si has 8 Ru at 2.56 Å and 6 V at 2.95 Å.", "Formation energy: −0.540 eV per atom, from hcp Ru (space group P6_3/mmc), bcc V (space group Im-3m) and Si (space group Fd-3m).", "Magnetism: antiferromagnetic, with no net moment. Spins are opposed in 2/3 of the V–V pairs at 4.18 Å and in none at 5.91 Å. The spins form alternating (100) layers, 3.0 Å apart. The moments within atomic spheres, whose radii are about 0.4 of each atom's shortest bond and so grow with it, are V ±0.79 μB.", "This is the lowest state found from five collinear starts. On the structure relaxed from parallel spins, rougher runs with fewer k-points give the states these energies in meV per V, by the share of V–V pairs that are opposed: this order (2/3 at 4.18 Å and none at 5.91 Å), −12.0; half at 4.18 Å and all at 5.91 Å, −0.3; parallel, 0; 2/3 at 4.18 Å and 1/3 at 5.91 Å, +2.2. With each relaxed and with the full k-points, this state lies 11.1 meV per V below parallel spins. The list leaves out the state without moments, which lies at +44.", "Band gap (optB86b-vdW): none, so it is a metal. The density of states at the Fermi level, averaged over about 0.1 eV, is 0.59 per eV per atom."]}, "run_times": {"this_calculation": ["The learned potential PET-OMat, first guess at the structure, which DFT may not use (4 atoms): 7 s on 4 vCPUs (Intel Xeon).", "VASP, optB86b-vdW single point, 8 runs: from 20 s (4 atoms, 432 k-points, light settings) to 4.3 min (8 atoms, 1,372 k-points, spin-polarised) on 16 vCPUs, summing to 10 min.", "VASP, optB86b-vdW single point (16 atoms, 128 k-points, spin-polarised, light settings): 3.3 min on 32 vCPUs (Intel Xeon).", "The learned potential PET-OMat, finite-difference Hessian to precondition DFT's relaxation, 3 runs: from 10 s (4 atoms) to 16 s (8 atoms) on 4 vCPUs (Intel Xeon), summing to 39 s.", "VASP, optB86b-vdW relaxation, 4 runs (spin-polarised): from 1.8 min (4 atoms, 7×7×7 k-mesh, 3 steps) to 13 min (8 atoms, 1,372 k-points, 4 steps) on 16 vCPUs (AMD EPYC), summing to 22 min.", "VASP, optB86b-vdW single point with band energies (8 atoms, 1,372 k-points, bands at 123 k-points, spin-polarised): 6.8 min on 16 vCPUs (AMD EPYC).", "Together these used 12 vCPU-hours."]}}